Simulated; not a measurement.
{"formula": "LaScZrIr2", "space_group": "I-4m2", "property": "optical response and colour of a metal", "method": {"name": "r²SCAN", "program": "dft", "known_error": "In our tests on 21 metals, its reflectance near 633 nm missed the measured one by 4 percentage points in the median, but by 19 to 28 in copper, TiN and AuAl₂, and in an earlier test by 38 in VN."}, "notes": ["The spectrum is that of independent particles, without local fields or spin–orbit coupling. The free electrons' damping isn't calculated, but taken as 0.1 eV. The transitions between bands are smeared by 0.1 eV, and their lifetimes, which would smooth peaks and dips, are left out.", "A reflectance is a flat surface's at normal incidence, and the colour is that of its mirror reflection in daylight. They and ε are means over polarisations. The film is free-standing and has that mean ε, and the sunlight is AM1.5G. The sphere is far smaller than the wavelength, and a value for a range is a mean over photon energy.", "r²SCAN misplaces the f levels of La, so the transitions from or to them are unreliable.", "The lowest plasmon is taken as the first energy at which ε₁ rises through zero with an ε₂ under 2, or under 5 if that zero is sharp. The strongest peak of energy loss can lie far higher. Over 8 eV ε₁ often grazes zero, so the plasmon can be many eV wide, and another zero could have counted. Its energy hasn't been tested against measurement."], "values": {"unscreened_plasma_energy_of_free_electrons_eV": 2.65, "least_unscreened_plasma_energy_over_polarisations_eV": 2.46, "polarisation_of_plasmon_and_onset": "across c", "lowest_plasmon_eV": 12.04, "interband_onset_eV": null, "reflectance_percent": {"450 nm": 47, "550 nm": 49, "633 nm": 48, "650 nm": 49}, "permittivity_at_633_nm": {"ε1": 3.1, "ε2": 20}, "interband_ε2": {"0.5 eV": 78, "0.75 eV": 37, "1 eV": 26, "1.25 eV": 23, "1.5 eV": 28, "2 eV": 20, "3 eV": 16, "5 eV": 12}, "colour_CIELAB": {"L*": 75, "a*": 0, "b*": 2, "C*": 2}, "sunlight_absorbed_by_an_opaque_piece_percent": 45, "daylight_through_a_10_nm_film_percent": 26, "width_of_hyperbolic_range_eV": 0.0, "absorption_of_a_small_sphere_in_water_um2_per_um3": {"400 to 700 nm": 14, "700 to 1350 nm": 5.8}, "mean_interband_ε2_from_800_to_2500_nm": 33}, "structure": {"cell": {"a": 4.419, "c": 11.492}, "sites": [["La", "2a", 0, 0, 0], ["Sc", "2c", 0, 0.5, 0.25], ["Zr", "2d", 0, 0.5, 0.75], ["Ir", "4e", 0, 0, 0.3858]], "relaxed_in": "r²SCAN", "starting_structure": "a calculated one from the Alexandria database"}, "ground_state": {"method": "r²SCAN", "program": "dft", "energy_above_hull_meV_per_atom": 49, "magnetic_order": "none"}, "notes_on_the_results": {"notes": ["The free electrons' plasma energy is 2.65 eV (2.7 across c and 2.5 along c). The plasmon is given for light polarised across c, where the crystal conducts best. That polarisation's ε₁ first rises through zero at 1.85 eV, but with an ε₂ of 13 that is too damped to count as a plasmon. The lowest zero that is sharp, or has little loss, is the plasmon at 12.04 eV.", "Up to 8 eV, the mean ε₂ of the transitions between bands has a local peak of 16 at 3.0 eV. For light polarised across c, the ε₂ of the transitions between bands is already over 1 at 0.3 eV, the lowest energy that is looked at, so no onset is given. A clear window, in which it stays under 1 just above the plasmon, is looked for only where the plasmon lies under 5 eV.", "At 633 nm, by axis, ε is 2.1 + 12i across c and 5.1 + 35i along c. Depending on the polarisation, it reflects 43% across c and 60% along c, a contrast of 18 points by the unrounded values.", "The absorption of a small sphere of it in water has no strong, clear peak between 0.5 and 5 eV, but rises to 47 μm² per μm³ by 5 eV. The sphere's plasmon needs ε₁ near −3.5 and a small ε₂.", "From 2.04 eV to 3.22 eV, ε₁ is negative for one polarisation and positive for another, and that is the widest of several such stretches. But to count as hyperbolic it has to be larger in size than ε₂ in both, and no such range is 0.05 eV wide. Within that stretch it comes nearest at 2.49 eV, where ε is 6.4 + 11i across c and −9.6 + 16i along c."]}, "run_times": {"this_property": ["r²SCAN single point with independent-particle optics (5 atoms, 512 k-points, 100 bands, k·p interpolation between the k-points): 64 s on 4 vCPUs (AMD EPYC)."]}}